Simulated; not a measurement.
{"formula": "CoNiPt", "space_group": "I4mm", "property": "optical response and colour of a metal", "method": {"name": "r²SCAN", "program": "dft", "known_error": "In our tests on 21 metals, its reflectance near 633 nm missed the measured one by 4 percentage points in the median, but by 19 to 28 in copper, TiN and AuAl₂, and in an earlier test by 38 in VN."}, "notes": ["The spectrum is that of independent particles, without local fields or spin–orbit coupling. The free electrons' damping isn't calculated, but taken as 0.1 eV. The transitions between bands are smeared by 0.1 eV, and their lifetimes, which would smooth peaks and dips, are left out.", "A reflectance is a flat surface's at normal incidence, and the colour is that of its mirror reflection in daylight. They and ε are means over polarisations. The film is free-standing and has that mean ε, and the sunlight is AM1.5G. The sphere is far smaller than the wavelength, and a value for a range is a mean over photon energy. The dip is the lowest clear local minimum from 390 to 750 nm, and its place is only rough.", "These are the figures of the magnetic order that is given, and can change much with that order. The plasma energy and colour can be far off if the moments are false.", "The lowest plasmon is taken as the first energy at which ε₁ rises through zero with an ε₂ under 2, or under 5 if that zero is sharp.", "The remaining notes are on the crystal's structure and ground state.", "r²SCAN puts the magnetic metals Cr, Fe and Co too low in energy beside many of their compounds, so one that has been made can seem unstable, most of all where that element is among its competing phases.", "r²SCAN can give a metal moments that are too large, or that the real one lacks, and can choose the wrong order."], "caution": "The crystal's structure or ground state is in some doubt; see the notes after the results.", "values": {"unscreened_plasma_energy_of_free_electrons_eV": 6.68, "least_unscreened_plasma_energy_over_polarisations_eV": 5.62, "polarisation_of_plasmon_and_onset": "across c", "lowest_plasmon_eV": null, "interband_onset_eV": null, "reflectance_percent": {"450 nm": 64, "550 nm": 70, "633 nm": 67, "650 nm": 66}, "permittivity_at_633_nm": {"ε1": -10, "ε2": 30}, "dip_in_reflectance": {"wavelength_nm": 660, "reflectance_percent": 66}, "interband_ε2": {"0.5 eV": 79, "0.75 eV": 55, "1 eV": 46, "1.25 eV": 39, "1.5 eV": 30, "2 eV": 29, "3 eV": 12, "5 eV": 5.4}, "plasmonic_quality_−ε1/ε2_at_633_nm": 0.35, "colour_CIELAB": {"L*": 87, "a*": -2, "b*": 4, "C*": 4}, "sunlight_absorbed_by_an_opaque_piece_percent": 28, "daylight_through_a_10_nm_film_percent": 16, "width_of_hyperbolic_range_eV": 0.0, "absorption_of_a_small_sphere_in_water_um2_per_um3": {"400 to 700 nm": 13, "700 to 1350 nm": 3.3}, "mean_interband_ε2_from_800_to_2500_nm": 47}, "structure": {"cell": {"a": 2.64, "c": 10.698}, "sites": [["Co", "2a", 0, 0, 0], ["Ni", "2a", 0, 0, 0.3486], ["Pt", "2a", 0, 0, 0.673]], "relaxed_in": "r²SCAN", "starting_structure": "a calculated one from the Alexandria database"}, "ground_state": {"method": "r²SCAN", "program": "dft", "energy_above_hull_meV_per_atom": 59, "magnetic_order": "ferromagnetic"}, "notes_on_the_results": {"notes": ["The free electrons' plasma energy is 6.68 eV (7.2 across c and 5.6 along c). The plasmon is given for light polarised across c, where the crystal conducts best. That polarisation's ε₁ first rises through zero at 6.88 eV, but with an ε₂ of 4.0 that is too damped to count as a plasmon. With such a loss a zero counts only if its width is under a fifth of its energy, and this one's width is 4.08 eV. That polarisation has no plasmon up to 24 eV.", "Up to 8 eV, the mean ε₂ of the transitions between bands has a local peak of 5.1 at 7.4 eV. For light polarised across c, the ε₂ of the transitions between bands is already over 1 at 0.3 eV, the lowest energy that is looked at, so no onset is given.", "The absorption of a small sphere of it in water has no strong, clear peak between 0.5 and 5 eV, but rises to 97 μm² per μm³ by 5 eV. The sphere's plasmon needs ε₁ near −3.5 and a small ε₂.", "From 6.88 eV to 7.03 eV, ε₁ is negative for one polarisation and positive for another. But to count as hyperbolic it has to be larger in size than ε₂ in both, and no such range is 0.05 eV wide. Within that stretch it comes nearest at 6.96 eV, where ε is 0.09 + 4.3i across c and −0.20 + 3.8i along c.", "The remaining notes are on the crystal's structure and ground state.", "Another structure of this formula, one from Alexandria in space group Imm2, lies 34 meV per atom below the crystal."]}, "run_times": {"this_property": ["r²SCAN single point with independent-particle optics (3 atoms, 6,561 k-points, 58 bands, k·p interpolation between the k-points, spin-polarised): 6.3 min on 4 vCPUs (Intel Xeon)."]}}